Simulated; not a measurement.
{"formula": "Co2ScSbO6", "space_group": "R3", "property": "relaxed structure and formation energy", "method": {"name": "r²SCAN+U (U = 2.3 eV on Co)", "program": "dft", "known_error": "On oxides and halides with a U in our tests, it missed measured formation enthalpies by 0.03 eV per atom and volumes by 1% on average. Its competing phases and elements may have used any of our builds. Put on one zero, their energies agreed within 0.13 meV per atom in nine of ten, but about one magnetic run in fifty ended in another state."}, "notes": ["A learned potential took the relaxation's first steps, and DFT finished it. No distortion of lower symmetry was looked for, except any that an order of spins or orbitals brings, so the crystal may be unstable against one.", "The values with spin–orbit coupling rest on a further run, with no atom moved and the spins started along c. All the others leave it out.", "The hull is built from a list of measured and predicted phases of these elements, in the same method. Most of those were relaxed by a learned potential and then loosely by DFT, which in a few left the potential's cell as it was.", "The energies of the metals with a U, and of O₂, F₂ and Cl₂, each have a shift that is fitted to measured formation enthalpies.", "A label such as Co1 counts that element's sites, in the structure's order.", "Our list of phases has no other structure of this formula, so none was compared.", "In our tests on oxides, the gap in r²SCAN with a U missed measured ones by 0.5 eV on average, and was about as often too wide as too narrow.", "r²SCAN+U can choose the wrong magnetic order, or give one to a crystal that really has none."], "caution": "Some of these results are doubtful; see the notes after them.", "values": {"formation_energy_eV_per_atom": -2.104, "energy_above_hull_meV_per_atom": 6, "band_gap_eV": 2.8, "gap_is_direct": false, "least_direct_gap_eV": 2.85, "density_g_per_cm3": 5.68, "volume_Å3_per_atom": 11.12, "magnetic_order": "ferrimagnetic", "kind_of_order_is_decided_in_this_method": true, "net_moment_μB_per_formula_unit": 0.0, "formation_energy_with_spin_orbit_eV_per_atom": -2.1, "band_gap_with_spin_orbit_eV": 2.79, "dimensions_of_bonding": 3, "is_polar": true, "nearest_neighbours_Å": {"Sb–O": 1.97, "Co–O": 2.03, "Sc–O": 2.05}, "neighbours": {"Co1": "6 O (3 at 2.03 and 3 at 2.24 Å) [CoO₆ octahedron, uneven bonds, angles 78 to 108°]", "Co2": "6 O (3 at 2.04 and 3 at 2.27 Å) [CoO₆ octahedron, uneven bonds, angles 72 to 107°]", "Sc": "6 O (3 at 2.05 and 3 at 2.18 Å) [ScO₆ octahedron, angles 81 to 100°]", "Sb": "6 O (3 at 1.97 and 3 at 2.02 Å) [SbO₆ octahedron, angles 83 to 98°]", "O1": "1 Sb at 1.97 Å, 2 Co at 2.04 and 2.24 Å and 1 Sc at 2.18 Å", "O2": "1 Sb at 2.02 Å, 2 Co at 2.03 and 2.27 Å and 1 Sc at 2.05 Å"}, "shortest_distances_of_other_pairs_Å": {"Co–Sb": 2.96, "Co–Sc": 2.98, "Sc–Sb": 3.77, "Co–Co": 3.79}, "lowest_mixture_of_other_formulas": [{"formula": "Co7Sb2O12", "space_group": "C2/c", "share_of_atoms": 0.573, "formation_energy_eV_per_atom": -1.435, "structure_is_from": "the Materials Project"}, {"formula": "Sc11Sb3O24", "space_group": "P1", "share_of_atoms": 0.345, "formation_energy_eV_per_atom": -3.342, "structure_is_by_analogy": true}, {"formula": "CoSb2O6", "space_group": "P4_2/mnm", "share_of_atoms": 0.082, "formation_energy_eV_per_atom": -1.635, "structure_is_from": "the Materials Project"}], "energy_above_that_mixture_meV_per_atom": 6}, "structure": {"cell": {"a": 5.24, "c": 14.03}, "sites": [["Co", "3a", 0, 0, 0], ["Co", "3a", 0, 0, 0.4958], ["Sc", "3a", 0, 0, 0.2126], ["Sb", "3a", 0, 0, 0.7067], ["O", "9b", 0.0349, 0.3436, 0.776], ["O", "9b", 0.0439, 0.6777, 0.281]], "relaxed_in": "r²SCAN+U (U = 2.3 eV on Co)", "before_relaxation": {"source": "a calculated one from the Alexandria database", "space_group": "R3", "cell": {"a": 5.278, "c": 14.198}, "sites": [["Co", "3a", 0, 0, 0], ["Co", "3a", 0, 0, 0.4957], ["Sc", "3a", 0, 0, 0.2115], ["Sb", "3a", 0, 0, 0.7051], ["O", "9b", 0.0338, 0.3461, 0.7741], ["O", "9b", 0.042, 0.6757, 0.2789]]}}, "notes_on_the_results": {"notes": ["Through its 6 O, Co1 shares a face with 1 Sc, edges with 3 Sb, and corners with 6 Co (Co–O–Co 124 to 127°) and 3 Sc. Through its 6 O, Co2 shares a face with 1 Sb, edges with 3 Sc, and corners with 6 Co (Co–O–Co 124 to 127°) and 3 Sb. Through its 6 O, Sc shares a face with 1 Co, edges with 3 Co, and corners with 3 Co and 6 Sb. Through its 6 O, Sb shares a face with 1 Co, edges with 3 Co, and corners with 3 Co and 6 Sc.", "The formation energy is relative to Co's fitted energy, hcp Sc (ferromagnetic in r²SCAN, unlike the real metal; the moments lower that metal by about 40 meV per Sc atom), rhombohedral Sb and O₂'s fitted energy.", "Its opposed Co moments are equal, as in an antiferromagnet, and it counts as ferrimagnetic only because no symmetry relates their sites.", "Occupations of the d shells' natural orbitals, out of 1 for each spin, with U = 2.3 eV on Co: Co1, majority 1.00 × 3, 0.99 × 2 and minority 0.99 × 2, 0.12 × 2, 0.04; Co2, majority 1.00 × 3, 0.99 × 2 and minority 0.99 × 2, 0.11 × 2, 0.05.", "The electrons with a U may settle in several states, and this is the lowest that a search found in this cell.", "The band gap runs from the top of the valence bands at a point near k = (0, 0, 0.43) in the spin of the positive moments to the bottom of the conduction bands at Γ in the other. At their nearest, the two edges' k-points lie 0.19 Å⁻¹ apart. The least direct gap within one spin lies at Γ. Here k is in the reciprocal axes of the conventional cell."]}, "run_times": {"relaxation_and_ground_state": ["The learned potential PET-OMat, first guess at the structure, which DFT may not use (10 atoms): 11 s on 4 vCPUs (AMD EPYC).", "r²SCAN+U single point, 16 runs: from 11 s (10 atoms, 4×4×4 k-mesh, light settings) to 65 s (10 atoms, 7×7×7 k-mesh, spin-polarised) on 4 vCPUs (Intel Xeon), summing to 7.9 min.", "r²SCAN+U search for the lowest filling of the orbitals, 2 runs (10 atoms, 25 k-points, spin-polarised, light settings): 14 to 82 s each on 4 vCPUs (Intel Xeon).", "r²SCAN+U relaxation (10 atoms, 98 k-points, spin-polarised, 6 steps): 20 s on 16 vCPUs (Intel Xeon).", "r²SCAN+U single point with band energies (10 atoms, 7×7×7 k-mesh, bands at 91 k-points, spin-polarised): 31 s on 16 vCPUs (Intel Xeon).", "r²SCAN+U single point with band energies, 2 runs (10 atoms, spin-polarised): 15 s (4×4×4 k-mesh, bands at 16 k-points) and 51 s (7×7×7 k-mesh, bands at 10 k-points) on 4 vCPUs (Intel Xeon).", "r²SCAN+U+SOC single point with band energies (10 atoms, 4×4×4 k-mesh, bands at 16 k-points): 10 s on 16 vCPUs (AMD EPYC).", "Together these used 59 vCPU-minutes."]}}